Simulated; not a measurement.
{"formula": "CaLaPdAu", "space_group": "Amm2", "property": "surface energy and work function", "of": {"face": "(1 0 0)", "termination": "half a plane of CaPd, with LaAu at 2.25 Å beneath it as cut"}, "method": {"name": "r²SCAN on a slab", "program": "dft", "known_error": "In our r²SCAN tests, work functions were 0.2 eV too low on average and up to 0.7 (37 faces of 16 crystals), and five elements' mean surface energies within 21% of measurement; compounds' are untested."}, "notes": ["The surface stress is rough: in our test on one face of a metal, it went from 0.8 to 1.9 N/m with the mesh and the thickness.", "The cut leaves half of one plane on each side, and a face that ends in a whole plane can have very different values.", "The cut breaks 8.8 Ca–Au (3.08 Å), 8.8 La–Pd (3.07 Å), 4.4 Ca–Pd (3.23 Å) and 4.4 Pd–Au (2.94 Å) bonds per nm², for the two new faces together.", "The slab is bare and stoichiometric. A learned potential (PET-OMat) chose its cut and starting positions, from which r²SCAN relaxed it. A reconstruction may have been missed, and no other thickness was tried.", "The values leave out spin–orbit coupling."], "structure": {"cell": {"a": 4.5, "b": 4.017, "c": 11.274}, "sites": [["Ca", "2a", 0, 0, 0], ["La", "2b", 0.5, 0, 0.2746], ["Pd", "2a", 0, 0, 0.7241], ["Au", "2b", 0.5, 0, 0.5561]], "relaxed_in": "r²SCAN", "starting_structure": "a calculated one from the Alexandria database", "slab": {"atoms": 24, "thickness_A": 13.5, "surface_cell": {"a": 5.98, "b": 8.03, "gamma": 70.4}}}, "values": {"surface_energy_J_per_m2": 1.0, "work_function_eV": 2.87, "tensile_surface_stress_averaged_over_directions_N_per_m": 0.6, "outer_atoms_move_out_from_slab_middle_A": {"Ca": -0.11, "Pd": -0.3}}, "ground_state": {"method": "r²SCAN", "program": "dft", "energy_above_hull_meV_per_atom": 3, "magnetic_order": "none"}, "notes_on_the_results": {"notes": ["Another cut of this face gives 0.92 J/m², as the mean of its two sides."]}, "run_times": {"this_property": ["The learned potential PET-OMat, first guess at the structure, which DFT may not use (4 atoms): 8 s on 4 vCPUs (AMD EPYC).", "The learned potential PET-OMat, screening and relaxations of candidate slabs, 3 runs (at most 112 atoms): from 34 s (1 face) to 2.0 min (13 faces) on 16 vCPUs (AMD EPYC), summing to 3.3 min.", "r²SCAN relaxation in a fixed cell, 5 runs (cell with vacuum): from 21 s (12 atoms, 81 k-points, 4 steps) to 3.0 min (32 atoms, 36 k-points, 5 steps) on 16 vCPUs (Intel Xeon), summing to 7.6 min.", "r²SCAN single point, 7 runs: from 39 s (8 atoms, 1,050 k-points) to 2.1 min (32 atoms, 65 k-points, cell with vacuum) on 16 vCPUs (Intel Xeon), summing to 8.0 min.", "r²SCAN single point, 3 runs (4 atoms): from 63 s (2,940 k-points) to 92 s (2,340 k-points) on 4 vCPUs (Intel Xeon), summing to 4.0 min.", "Together these used 5.3 vCPU-hours.", "These runs were for 5 cuts of its faces together."]}}